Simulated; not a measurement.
{"formula": "Ca3Ce2HfP6", "space_group": "C2/m", "property": "electric field gradients and quadrupole couplings", "method": {"name": "r²SCAN", "program": "dft", "known_error": "In our tests on 74 crystals, 83 quadrupole couplings of various elements lay typically 10% from the measured ones, and within 25% four times in five, though small ones can be far off."}, "notes": ["The gradients are for atoms at rest. Vzz is the tensor's principal value of largest size. A coupling is the size of eQVzz/h, for the isotope's tabulated quadrupole moment Q (Stone, IAEA, INDC(NDS)-0833, 2021). A site's number counts its element's sites in the structure's order.", "Spin–orbit coupling is left out, which can move the gradients at and beside Ce and Hf. In our tests it moved some heavy elements' by next to nothing, and Bi's in Bi₂Se₃ by over half.", "The remaining notes are on the crystal's structure and ground state.", "r²SCAN leaves the 4f electron of trivalent Ce at the Fermi level, which can make an insulator a metal. A partly filled 4f shell has several states in r²SCAN, and a calculation can end in one that is up to 0.1 eV per atom above the lowest."], "caution": "The crystal's structure or ground state is in some doubt; see the notes after the results.", "structure": {"cell": {"a": 6.993, "b": 12.117, "c": 7.034, "beta": 109.43}, "sites": [["Ca", "2a", 0, 0, 0], ["Ca", "4g", 0, 0.3314, 0], ["Ce", "4h", 0, 0.1664, 0.5], ["Hf", "2d", 0, 0.5, 0.5], ["P", "4i", 0.2577, 0, 0.7278], ["P", "8j", 0.2354, 0.3405, 0.7282]], "relaxed_in": "r²SCAN", "starting_structure": "a calculated one from the Alexandria database"}, "values": {"sites": {"Ca1": {"Vzz_1e21_V_per_m2": 1.53, "asymmetry": 0.19, "Vzz_axis": "towards a neighbouring P", "isotope": "43Ca", "quadrupole_coupling_size_MHz": 1.51, "highest_NQR_line_MHz": 0.322}, "Ca2": {"Vzz_1e21_V_per_m2": -0.8, "asymmetry": 0.61, "Vzz_axis": "at 17° to its shortest bond (to P)", "isotope": "43Ca", "quadrupole_coupling_size_MHz": 0.785, "highest_NQR_line_MHz": 0.162}, "Ce": {"Vzz_1e21_V_per_m2": null}, "Hf": {"Vzz_1e21_V_per_m2": 1.38, "asymmetry": 0.34, "isotope": "177Hf", "quadrupole_coupling_size_MHz": 112, "highest_NQR_line_MHz": 23.8}, "P1": {"Vzz_1e21_V_per_m2": 1.17, "asymmetry": 0.6}, "P2": {"Vzz_1e21_V_per_m2": 1.16, "asymmetry": 0.61}}}, "ground_state": {"method": "r²SCAN", "program": "dft", "energy_above_hull_meV_per_atom": 13, "magnetic_order": "none"}, "notes_on_the_results": {"notes": ["In 10²¹ V/m², Vzz comes out as +4.11 (asymmetry 0.06) at Ce. That isn't given as a value, since the f shell may be partly filled, and this calculation can't be relied on for which of its orbitals are filled.", "The remaining notes are on the crystal's structure and ground state.", "At its size, the gap in r²SCAN is typically 20 to 40% too narrow, by our tests, and can be under half the real one.", "Its Ce comes out tetravalent, with no moment, which is doubtful in a compound without N, O, F or Cl: in our tests Ce was trivalent in all 30 such compounds that had a gap and a measured structure, though most of their formulas ask for that. So the real crystal, if it exists, may have moments on Ce, and then a narrower gap or none, whatever the method's usual error."]}, "run_times": {"this_property": ["r²SCAN single point with electric field gradients (12 atoms, 135 k-points): 29 s on 4 vCPUs (AMD EPYC)."]}}